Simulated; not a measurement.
{"fragment": "CH3", "formula": "CH3", "covered_by": "dmpd*, 2 in the cell, or 1.3 a nm²", "abbreviations": {"dmpd": "2,4-dimethylpentadienyl, C7H11"}, "face": "Ru(0001)", "about": "Part of a network of reactions for the thermal atomic layer deposition of Ru on itself. The slab was cut from the crystal at rev-vdW-DF2's lattice (a = 2.711, c = 4.276 Å), and is 6.4 Å thick, with its lowest 50% of atoms held. In rev-vdW-DF2's tests of this slab with Cl, CO and an adatom, a finer k-mesh than the energies' moved an energy of adsorption by up to 0.01 eV (0.5%), a wider cell (where the site was the same) by 0.01 eV (0.6%), and more held layers by 0.07 eV (3.3%), where the percentages are of those energies' mean size.", "method": "Plane-wave PAW DFT in our DFT code. rev-vdW-DF2 made the structures and vibrations, from starts that learned potentials proposed, and r²SCAN+rVV10, optB88-vdW and RPBE are single points on those structures. optB88-vdW is close kin to rev-vdW-DF2, so their agreement shows little. RPBE has no dispersion, so it binds large fragments too weakly, to the slab and to each other. A star marks what is adsorbed. Energies are electronic, with no zero-point energy unless they say so. PET-MAD ran with D3 dispersion. The slab is Ru100, with its lowest 50 atoms held, in a cell of 1.59 nm² by 25 Å, with a dipole correction. Its k-mesh is 2×2 shifted for structures and 3×3 shifted for energies, which are extrapolated from a Gaussian smearing of 0.2 eV. Each energy had a search for lower electronic states. rev-vdW-DF2's also tested for a magnet, and the other methods have spin only where it found one. In a bond or a structure the slab's atoms are marked (s) and the layer's (l), and z is from the slab's highest atom under the layer alone. Atoms count as bonded within 1.22 times the sum of their covalent radii plus 0.1 Å, and hollows of different stacking aren't told apart. Wavenumbers are with the slab held still, so by the reduced mass the stretch of a bond to one of its atoms is too low, by up to about half where that atom is much the lighter. The layer is held still too, so the stretch of a heavy atom's bond to one of its light atoms can be several times too low. The layer's copies are spectators, and whatever the equation names is added to them. Every structure has that same count, which stay whole on the slab but are arranged anew, and its energy is taken against the layer alone, as its own search arranged it, which needn't be the lowest way. What is added can squeeze the spectators into the rest of a small cell, which can cost more than on a wide face at this coverage. Only a metal atom that is added, bare or in a complex, may bond to spectators, and not if one of its ligands is their like. Any other bond to one counts as another species, and so as another step. Whether such a layer would form, or last at a process's temperature, isn't tested here.", "the_layer_alone_in_rev-vdW-DF2": {"copies_by_their_bonds": {"C to 1 Ru (×3); C to 3 Ru (×2); H to 1 Ru": 2}}, "known_errors": ["Against 9 binding energies of H, O and small molecules on Ru, Rh and Ir, derived from measurements, the mean absolute error was 0.33 eV (29% of the mean size) in rev-vdW-DF2, 0.49 (43%) in r²SCAN+rVV10, 0.33 (29%) in optB88-vdW and 0.29 (25%) in RPBE. In rev-vdW-DF2, all of them were too strong. RPBE's error is mostly that of NH₃ and two alkanes, which it binds too weakly or not at all. In rev-vdW-DF2, 7 differences between them of over 0.2 eV (0.61 on average) were 25% off, and 100% had the right sign. So rev-vdW-DF2 missed our pass mark (0.2 eV and 25%, with differences under 50% off and 85% right in sign). Trends between faces are barely tested. No measured case had a halogen, a precursor or a large ligand, or was on Mo or a compound.", "That check is of clean faces. Among spectators only two values were checked, water's binding among O on Ru and CO's barrier to burning among O on Rh (with 0.44 of a layer, against the measured 0.5), and the mean absolute error was 0.18 eV (20% of the mean size) in rev-vdW-DF2, 0.33 (37%) in r²SCAN+rVV10, 0.18 (21%) in optB88-vdW and 0.27 (30%) in RPBE. These are too few for a pass.", "A lower arrangement may exist. A fragment that is no step's reactant has seldom had such a start.", "Of 161 random states and tops on covered faces, a search twice as long from another seed found one lower by over 0.1 eV for 29 (18%), by 1.12 eV at most, and only a higher one for 25. It found one for 1 of the 2 that had none.", "In 14 random cases with no spin in the narrower cells, VASP's r²SCAN+rVV10 gave the saddles' heights over their two ends within 0.008 eV of this program's on average (1.0% of their mean size), and 0.04 eV at worst."], "search": "The learned potential PET-MAD relaxed 73 starts, and then 32 changes to the lowest. Some were set aside, as it bonded to a spectator (5 starts); a spectator broke up (4 starts). Another learned potential relaxed the lowest again. DFT relaxed 4 of the proposed structures.", "reaction": "CH3(g) → CH3*", "its_energy_eV": {"covered": {"rev-vdW-DF2": -2.32, "r²SCAN+rVV10": -2.27, "optB88-vdW": -2.19, "RPBE": -1.6, "range": "0.72 eV, 34% of their mean size (0.13 eV without RPBE)", "signs": "agree"}, "clean": {"rev-vdW-DF2": -2.48, "r²SCAN+rVV10": -2.46, "optB88-vdW": -2.33, "RPBE": -1.78}}, "rise_from_the_clean_face_eV": {"rev-vdW-DF2": 0.17, "r²SCAN+rVV10": 0.19, "optB88-vdW": 0.15, "RPBE": 0.18, "range": "0.04 eV, 23% of their mean size (0.04 eV without RPBE)", "signs": "agree"}, "in_rev-vdW-DF2": {"bonded": "C to 3 Ru", "bonded_on_the_clean_face": "C to 3 Ru", "bonds_to_the_slab_Å": {"C1–Ru(s)": [2.28, 2.3, 2.31]}, "own_bonds_Å": {"C1–H2": 1.12, "C1–H3": 1.12, "C1–H4": 1.12}, "bader_charge_e": -0.33, "bader_charges_e": {"C1": -0.4, "H2": 0.02, "H3": 0.03, "H4": 0.02}, "work_function_eV": {"the_layer_alone": 3.85, "with_it": 3.71}, "wavenumbers_cm-1": "221 229 360 430 450 468 1149 1278 1287 2692 2739 2761", "to_the_nearest_spectators_Å": ["H2–H(l) 3.31", "H2–H(l) 3.57"], "structure_Å": "C1 0.00 0.00 1.59; H2 0.89 0.52 2.03; H3 -0.91 0.51 2.02; H4 0.00 -1.04 2.01; Ru(s) 0.01 -1.55 -0.11; Ru(s) -1.32 0.77 -0.11; Ru(s) 1.35 0.78 -0.11; H(l) 3.35 -1.69 2.07; H(l) 4.42 1.05 1.86"}, "notes": ["Some of the clean face's values are from a cell of another width."], "run_times": ["a search for a fragment's layers with the learned potential PET-MAD (244 atoms): 5,777 s on 16 vCPUs (AMD EPYC).", "anneals by molecular dynamics, and relaxations with a learned potential, and not DFT (136 atoms): 109 s on one shared H100.", "relaxations with a learned potential, and not DFT, 2 runs (136 to 140 atoms): 1 to 2 s each on one shared H100.", "rev-vdW-DF2 relaxation of a slab in our DFT code, 8 runs (136 to 140 atoms): 232 to 535 s each on 16 vCPUs (AMD EPYC, Intel Xeon).", "rev-vdW-DF2 single point on a slab in our DFT code, with a search for lower electronic states, 4 runs (136 to 140 atoms): 92 to 1,024 s each on 16 vCPUs (AMD EPYC).", "a search for a fragment's poses with the learned potential PET-MAD (104 atoms): 128 s on 16 vCPUs (AMD EPYC).", "a search for a fragment's poses among spectators with the learned potential PET-MAD (140 atoms): 488 s on 16 vCPUs (Intel Xeon).", "r²SCAN+rVV10 single point on a slab in our DFT code, with a search for lower electronic states, 2 runs (136 to 140 atoms): 357 to 489 s each on 16 vCPUs (AMD EPYC).", "optB88-vdW single point on a slab in our DFT code, with a search for lower electronic states, 2 runs (136 to 140 atoms): 135 to 145 s each on 16 vCPUs (AMD EPYC).", "RPBE single point on a slab in our DFT code, with a search for lower electronic states, 2 runs (136 to 140 atoms): 92 to 117 s each on 16 vCPUs (AMD EPYC).", "rev-vdW-DF2 force constants of an adsorbate by finite differences in our DFT code (140 atoms): 914 s on 16 vCPUs (AMD EPYC)."]}